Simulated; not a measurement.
{"formula": "Zr4Co3", "space_group": "C2/m", "property": "electric field gradients and quadrupole couplings", "method": {"name": "r²SCAN", "program": "dft", "known_error": "In our tests on 74 crystals, none a known magnet or with a U, 83 quadrupole couplings lay typically 10% from the measured ones, but small ones can be far off, and in four salts with nearly degenerate d orbitals Fe's Mössbauer splittings were mostly 1.6 to 3 times too large."}, "notes": ["The gradients are for atoms at rest. Vzz is the tensor's principal value of largest size. A coupling is the size of eQVzz/h, for the isotope's tabulated quadrupole moment Q (Stone, IAEA, INDC(NDS)-0833, 2021). A site's number counts its element's sites in the structure's order.", "The gradients are those of the magnetic state, whose order, uneven filling of the orbitals or slight distortion can give a site a gradient or an asymmetry that the structure's symmetry forbids. Where it makes a site's atoms differ, the largest is given. An NQR line leaves out the hyperfine field of that order, which would split it.", "The remaining notes are on the crystal's structure and ground state.", "r²SCAN puts the magnetic metals Cr, Fe and Co too low in energy beside many of their compounds, so one that has been made can seem unstable, most of all where that element is among its competing phases."], "caution": "Some of these results are doubtful; see the notes after them.", "structure": {"cell": {"a": 12.331, "b": 4.061, "c": 5.36, "beta": 109.57}, "sites": [["Zr", "4i", 0.1582, 0, 0.8003], ["Zr", "4i", 0.4087, 0, 0.7101], ["Co", "2a", 0, 0, 0], ["Co", "4i", 0.2248, 0, 0.309]], "relaxed_in": "r²SCAN", "starting_structure": "a calculated one from the Alexandria database"}, "values": {"sites": {"Zr1": {"Vzz_1e21_V_per_m2": -6.89, "asymmetry": 0.8, "isotope": "91Zr", "quadrupole_coupling_size_MHz": 29.3, "highest_NQR_line_MHz": 8.01}, "Zr2": {"Vzz_1e21_V_per_m2": 5.36, "asymmetry": 0.98, "isotope": "91Zr", "quadrupole_coupling_size_MHz": 22.8, "highest_NQR_line_MHz": 6.05}, "Co1": {"Vzz_1e21_V_per_m2": -5.55, "asymmetry": 0.37, "Vzz_axis": "towards a neighbouring Co", "isotope": "59Co", "quadrupole_coupling_size_MHz": 56.3, "highest_NQR_line_MHz": 11.9}, "Co2": {"Vzz_1e21_V_per_m2": -0.51, "asymmetry": 0.62, "Vzz_axis": "at 30° to its shortest bond (to Zr)", "isotope": "59Co", "quadrupole_coupling_size_MHz": 5.16, "highest_NQR_line_MHz": 1.06}}}, "ground_state": {"method": "r²SCAN", "program": "dft", "energy_above_hull_meV_per_atom": 173, "magnetic_order": "antiferromagnetic", "kind_of_order_is_decided_in_this_method": false}, "notes_on_the_results": {"notes": ["By Löwdin's projections, Co1's d orbitals hold 7.98 electrons, and dxy + dx²−y² − (dxz + dyz)/2 − dz² is +0.03, with z along the axis of Vzz; Co2's d orbitals hold 7.89 electrons, and dxy + dx²−y² − (dxz + dyz)/2 − dz² is −0.04, with z along the axis of Vzz. These counts move charge from anions to cations, so they compare only between sites with like neighbours, and to about 0.03 electron. A positive imbalance makes Vzz more positive, but uneven p orbitals, which aren't counted, often outweigh it.", "At Zr1 and Zr2, a coarser mesh of k-points may change the gradient by up to a quarter, or by 0.04 × 10²¹ V/m² where it is small.", "Where the asymmetry is near 1, Vzz's sign and axis say little.", "The remaining notes are on the crystal's structure and ground state.", "The magnetic order is undecided, since the lowest states are too close to rank with confidence. Only some starts reach its moments, and DFT often gives such a metal moments that the real one lacks, so this one's may not be real."]}, "run_times": {"this_property": ["r²SCAN single point with electric field gradients, 2 runs (14 atoms, spin-polarised): 1.7 min (384 k-points) and 2.3 min (800 k-points) on 16 vCPUs (Intel Xeon).", "r²SCAN single point (14 atoms, 384 k-points, spin-polarised): 87 s on 16 vCPUs (AMD EPYC).", "Together these used 86 vCPU-minutes."]}}